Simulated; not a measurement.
{"formula": "LiBaBiSe3", "space_group": "P2_1/m", "property": "relaxed structure and formation energy", "method": {"name": "r²SCAN+rVV10", "program": "dft"}, "notes": ["A learned potential took the relaxation's first steps, and DFT finished it. No distortion of lower symmetry was looked for, except any that an order of spins or orbitals brings, so the crystal may be unstable against one.", "The values with spin–orbit coupling rest on a further run, with no atom moved. All the others leave it out. In our tests on four compounds of Pb, formation energies lay 0.12 eV per atom below measured enthalpies on average without the coupling, and 0.03 below with it.", "The hull is built from a list of measured and predicted phases of these elements, in the same method. Most of those were relaxed by a learned potential and then loosely by DFT, which in a few left the potential's cell as it was.", "Without spin–orbit coupling, which lowers free atoms of Tl, Pb, Bi and Po, the cohesive energy is too high.", "A label such as Se1 counts that element's sites, in the structure's order.", "Our list of phases has no other structure of this formula, so none was compared.", "Without spin–orbit coupling, the gap in r²SCAN+rVV10 of a compound of Pb, Bi or Po can be far wider than the real one, as it is in PbTe and Bi₂Te₃.", "With spin–orbit coupling a gap in r²SCAN+rVV10 is usually too narrow, so it needn't be nearer the real one than the gap without."], "structure": {"cell": {"a": 8.87, "b": 4.285, "c": 9.272, "beta": 104.97}, "sites": [["Li", "2e", 0.0881, 0.25, 0.0932], ["Ba", "2e", 0.1967, 0.25, 0.7462], ["Bi", "2e", 0.6735, 0.25, 0.6575], ["Se", "2e", 0.1071, 0.25, 0.3733], ["Se", "2e", 0.5525, 0.25, 0.328], ["Se", "2e", 0.7939, 0.25, 0.9803]], "relaxed_in": "r²SCAN+rVV10", "before_relaxation": {"source": "a calculated one from the Alexandria database", "space_group": "P2_1/m", "cell": {"a": 9.021, "b": 4.332, "c": 9.375, "beta": 104.89}, "sites": [["Li", "2e", 0.0882, 0.25, 0.0931], ["Ba", "2e", 0.1955, 0.25, 0.7456], ["Bi", "2e", 0.6728, 0.25, 0.6582], ["Se", "2e", 0.1093, 0.25, 0.3728], ["Se", "2e", 0.5529, 0.25, 0.3304], ["Se", "2e", 0.7958, 0.25, 0.9817]]}}, "values": {"formation_energy_eV_per_atom": -1.343, "energy_above_hull_meV_per_atom": 18, "cohesive_energy_eV_per_atom": 3.76, "band_gap_eV": 1.8, "gap_is_direct": true, "least_direct_gap_eV": 1.8, "density_g_per_cm3": 5.76, "volume_Å3_per_atom": 28.37, "magnetic_order": "none", "formation_energy_with_spin_orbit_eV_per_atom": -1.291, "band_gap_with_spin_orbit_eV": 1.23, "least_direct_gap_with_spin_orbit_eV": 1.23, "dimensions_of_bonding": 3, "is_polar": false, "nearest_neighbours_Å": {"Li–Se": 2.55, "Bi–Se": 2.91, "Ba–Se": 3.29}, "neighbours": {"Li": "4 Se (3 at 2.55 and 1 at 2.56 Å) [LiSe₄ tetrahedron, angles 102 to 114°]", "Ba": "7 Se at 3.29 to 3.40 Å", "Bi": "6 Se (1 at 2.91 and 5 at 2.96 Å) [BiSe₆ octahedron]", "Se1": "1 Li at 2.56 Å, 2 Bi at 2.96 Å and 3 Ba (1 at 3.34 and 2 at 3.40 Å)", "Se2": "3 Bi at 2.96 Å and 2 Ba at 3.29 Å", "Se3": "3 Li at 2.55 Å, 1 Bi at 2.91 Å and 2 Ba at 3.30 Å"}, "shortest_distances_of_other_pairs_Å": {"Li–Li": 2.94, "Li–Bi": 3.45, "Li–Ba": 3.59}, "lowest_mixture_of_other_formulas": [{"formula": "BaBi2Se4", "space_group": "P-6", "share_of_atoms": 0.583, "formation_energy_eV_per_atom": -1.04, "structure_is_by_analogy": true}, {"formula": "Li2Se", "space_group": "Fm-3m", "share_of_atoms": 0.25, "formation_energy_eV_per_atom": -1.42, "structure_is_from": "the Materials Project"}, {"formula": "BaSe", "space_group": "Fm-3m", "share_of_atoms": 0.167, "formation_energy_eV_per_atom": -2.395, "structure_is_from": "the Materials Project"}], "energy_above_that_mixture_meV_per_atom": 18}, "notes_on_the_results": {"notes": ["Through its 4 Se, Li shares edges with 2 Li, 3 Ba and 2 Bi, and corners with 2 Li (Li–Se–Li 114°), 3 Ba and 1 Bi. Through its 7 Se, Ba shares faces with 2 Ba, edges with 3 Li, 2 Ba and 4 Bi, and corners with 3 Li and 6 Bi. Through its 6 Se, Bi shares edges with 2 Li, 4 Ba and 4 Bi, and corners with 1 Li and 6 Ba.", "The formation energy is relative to bcc Li, bcc Ba, rhombohedral Bi and trigonal Se.", "The relaxed crystal is itself among the listed phases, one from Alexandria.", "No moments survive from a start with parallel spins.", "The band gap is direct, at a point near k = (0.53, 0, −0.24). Here k is in the reciprocal axes of the conventional cell."], "on_the_method": {"known_error": "On compounds with a large volume per atom in our tests, it missed measured formation enthalpies by 0.06 eV per atom and volumes by 1.7% on average. Its competing phases and elements may have used any of our builds. Put on one zero, their energies agreed within 0.13 meV per atom in nine of ten, but about one magnetic run in fifty ended in another state."}}, "run_times": {"relaxation_and_ground_state": ["The learned potential PET-MAD, first guess at the structure, which DFT may not use (12 atoms): 10 s on 4 vCPUs (AMD EPYC).", "r²SCAN+rVV10 single point, 2 runs (12 atoms, 24 k-points): 6 s and 12 s (spin-polarised) on 4 vCPUs (AMD EPYC).", "r²SCAN+rVV10 single point (12 atoms, 120 k-points): 15 s on 16 vCPUs (Intel Xeon).", "r²SCAN+rVV10 relaxation (12 atoms, 24 k-points, 6 steps): 9 s on 16 vCPUs (Intel Xeon).", "r²SCAN+rVV10 single point with band energies, 2 runs (12 atoms, 30 k-points): 8 s (bands at 33 k-points) and 20 s (bands at 85 k-points) on 16 vCPUs (Intel Xeon).", "r²SCAN+rVV10 single point with band energies, 2 runs (12 atoms, 30 k-points): 8 s (bands at 11 k-points) and 12 s (bands at 26 k-points) on 4 vCPUs (AMD EPYC).", "r²SCAN+rVV10+SOC single point with band energies, 2 runs (12 atoms, 24 k-points): 14 s (with a search for the band edges over many further k-points) and 18 s (bands at 16 k-points) on 16 vCPUs (Intel Xeon).", "Together these used 26 vCPU-minutes."]}}